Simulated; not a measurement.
{"subject": "Diffusion of one N adatom on fcc Co(100)", "series": ["Adatoms on fcc Co(100), in which the adatom changes", "N adatoms on metals' fcc (100) faces, in which the substrate's metal changes"], "substrate": "The cell has Co₈₀ and one adatom, in 10.06 × 10.06 Å at 90°, and is 22.8 Å high. It was cut from the fcc crystal (a = 3.557 Å in RPBE), with close-packed rows along x, and its lowest 32 atoms are held. In RPBE the slab's moments of over 0.3 μB are all parallel. The clean slab was relaxed in each semilocal method, also from one random shake, which found nothing lower by over 0.02 eV. No other reconstruction was tried, whatever the real face does.", "method": {"RPBE": "Plane-wave PAW in the DFT code, with a cutoff of 510 eV (the middle of a smooth one), 3 × 3 k-points centred on Γ, Gaussian smearing of 0.15 eV extrapolated to zero, and a dipole correction. Spin is collinear, with a free moment. Each site and saddle is converged to 0.03 eV/Å on DFT's own forces, and each saddle's DFT curvature along its path is negative or nearly zero, unless a doubt says otherwise. Forces had an SCF tolerance of 1e-6 eV an atom, which is looser than the default. Each energy had the default, and the program's search for lower electronic states. In a magnetic slab that search keeps the order of the slab's moments.", "r²SCAN+rVV10": "Converged in the same way at its own lattice constant (-1.5%), with a cutoff of 510 eV. Its points began at RPBE's, and it had no search of its own for other sites or paths.", "search": "The learned potential PET-OMat-S v1.0.0, corrected to this case's 8 RPBE points, proposed the structures. From 5 unlike places it found 1 site and traced 1 path between sites. Exchange with the surface's atoms isn't covered. Every energy here is DFT's, but which sites a saddle joins, and the stability of each point in other directions, rest on that corrected potential.", "left_out": "The energies have no zero-point or thermal part, and no spin–orbit coupling. The cell is neutral, and the surface has no defects but those named."}, "known_errors": ["Against 87 measured barriers on flat faces, mostly of metals, r²SCAN+rVV10's median error is 26% (0.08 eV), more often too high than too low, which misses our mark of 20%. Between cases that share an adatom or a substrate and differ by over 0.1 eV, it has the right order in 169 of 186 pairs, with a mean error of 47% of the mean difference. The measurements have errors too, and those of different laboratories sometimes differ severalfold. On the 67 that all three have, the median errors are 25% in r²SCAN+rVV10, 26% in PBEsol and 19% in RPBE.", "Against 26 measured adsorption energies of metal atoms, nearly all on metals, r²SCAN+rVV10's median error is 26% (0.53 eV; always guessing the measured median gives 15%), and it binds too strongly in 21. That misses our mark of 10%.", "A harder search from other starts, begun on another potential, was made for 24 random cases of this sort. It changed none of 31 barriers by over 0.03 eV, and 2 more had a value in only one of the searches. Rearranged structures are only met by chance, and it met one over 0.1 eV below the usual search's lowest in 1 of those cases. In one its lowest site was 1.6 eV (20%) higher.", "In 15 random cases on flat metals, two more layers with a finer k-mesh and more vacuum changed barriers by a mean of 0.01 eV (2% of their mean size) and at most 0.03 eV, and adsorption energies by a mean of 0.04 eV (1% or less of their mean size) and at most 0.14 eV. In 1 case the larger cell gave no barrier. In one more the two cells' lowest sites were unlike structures, 2.8 eV apart.", "In 11 random cases on flat metals, a wider cell changed barriers by a mean of 0.01 eV (3% of their mean size) and at most 0.07 eV, and adsorption energies by a mean of 0.04 eV (1% of their mean size) and at most 0.11 eV. In one more the two cells' lowest sites were unlike structures, 1.1 eV apart."], "meanings": "An adsorption energy is from the clean slab and the free atom, and is negative where the atom binds. A barrier for hopping is the highest saddle on the lowest route that was found from the adatom's lowest site to a copy of it, less that site's energy. A structure counts as rearranged, and not as a site, if an atom of the slab has left its place, or if the adatom lies over 2 Å below where it would touch the slab from above (by covalent radii).", "energies_eV": {"barrier for hopping, in the easiest direction": {"RPBE": 1.241, "r²SCAN+rVV10": 1.456}, "adsorption energy": {"RPBE": -5.6, "r²SCAN+rVV10": -5.61}}, "rates_per_second": {"about": "At 25, 100, 250 and 400 °C, for crossing one copy of that saddle from the site that its barrier counts from, by transition-state theory with no tunnelling or recrossing. Every method takes RPBE's prefactors, which treat the adatom alone, on a held slab, as a quantum harmonic oscillator. The prefactors haven't been checked against measurements, and an error of 0.1 eV in a barrier changes a rate 49-fold at 25 °C and 5.6-fold at 400 °C.", "hopping, in the easiest direction": {"prefactor": "5.6e12, 5.7e12, 5.8e12, 5.9e12 (from vibrations of 7.8, 13.6 and 13.6 THz at the site, and 14.2 and 17.1 THz across the saddle)", "RPBE": "5.9e-9, 9.9e-5, 6.4e0, 3.0e3", "r²SCAN+rVV10": "1.4e-12, 1.2e-7, 5.5e-2, 7.4e1"}}, "routes_in_RPBE": {"barrier for hopping, in the easiest direction": "Routes of this height span the whole plane. On the corrected potential one of them has 1 move, of 2.5 Å, and advances by (0.0, -2.5) Å."}, "sites_and_saddles_in_RPBE": {"lowest site": {"place": "a fourfold hollow", "nearest_neighbours_A": "4 Co at 1.89, 1 Co at 2.13", "height_over_the_clean_slab's_outermost_atom_A": 0.42, "most_displaced_atom_of_the_slab": "Co, by 0.09 Å", "adatom's_Bader_charge_e": -1.17, "adatom's_Hirshfeld_moment_muB_along_the_top_layer's": 0.05, "change_in_the_work_function_eV": 0.07, "atoms_around_the_adatom_A": "N 0.00 0.00 0.00; Co 1.31 -1.31 -0.38; Co -1.31 1.31 -0.38; Co 1.31 1.31 -0.38; Co -1.31 -1.31 -0.38; Co 0.00 0.00 -2.13; Co -2.52 0.00 -2.13; Co 0.00 2.52 -2.14; Co 2.52 0.00 -2.14; Co 0.00 -2.52 -2.14; Co -1.25 3.77 -0.43; Co -3.77 -1.25 -0.43; Co 3.77 1.25 -0.43; Co 1.25 -3.77 -0.43; Co 1.25 3.77 -0.43; Co 3.77 -1.25 -0.43; Co -3.77 1.25 -0.43; Co -1.25 -3.77 -0.43; Co 2.52 2.52 -2.13; Co -2.52 2.52 -2.13; Co 2.52 -2.52 -2.13; Co -2.52 -2.52 -2.13"}, "saddle of the hop": {"energy_over_the_lowest_site_eV": 1.241, "place": "a bridge", "nearest_neighbours_A": "2 Co at 1.71", "height_over_the_clean_slab's_outermost_atom_A": 1.27, "most_displaced_atom_of_the_slab": "Co, by 0.11 Å", "adatom's_Bader_charge_e": -0.78, "adatom's_Hirshfeld_moment_muB_along_the_top_layer's": -0.05, "change_in_the_work_function_eV": 0.22, "adatom's_rough_share_of_the_motion_along_the_path": 0.97, "atoms_around_the_adatom_A": "N 0.00 0.00 0.00; Co -1.25 0.00 -1.16; Co 1.25 0.00 -1.16; Co 1.27 2.53 -1.29; Co 1.27 -2.53 -1.29; Co -1.27 2.53 -1.29; Co -1.27 -2.53 -1.29; Co 0.00 1.25 -2.99; Co 0.00 -1.25 -2.99; Co -3.75 0.00 -1.26; Co 3.75 0.00 -1.26; Co 2.51 1.25 -2.97; Co 2.51 -1.25 -2.97; Co -2.52 1.25 -2.97; Co -2.51 -1.25 -2.97"}}, "clean_surface": {"work_function_eV": {"RPBE": 4.36, "r²SCAN+rVV10": 4.43}, "top_layer's_d_band_centre_from_the_Fermi_level_eV": {"RPBE": {"Co": -1.45}}, "largest_Hirshfeld_moment_of_an_atom_muB": {"RPBE": 1.9, "r²SCAN+rVV10": 1.97}}, "free_atom": {"moment_muB": {"RPBE": 3.0, "r²SCAN+rVV10": 3.0}}, "run_times": ["r²SCAN+rVV10 relaxation of a bulk metal in the DFT code (1 atoms): 13 s on 8 vCPUs (AMD EPYC).", "r²SCAN+rVV10 relaxation of a clean slab (80 atoms): 447 s on 16 vCPUs (AMD EPYC).", "RPBE relaxation of a bulk metal in the DFT code (1 atoms): 6 s on 8 vCPUs (AMD EPYC).", "RPBE relaxation of a clean slab, 2 runs (80 atoms): 51 to 376 s each on 16 vCPUs (AMD EPYC, Intel Xeon).", "search for sites and paths on the learned potential PET-OMat-S v1.0.0 (81 atoms): 55 s on 8 vCPUs (Intel Xeon).", "RPBE single points that steer the search in the DFT code, 2 runs (81 atoms): 16 to 22 s each on one H100.", "search for sites and paths on the learned potential PET-OMat-S v1.0.0, corrected to the DFT points so far, 2 runs (81 atoms): 123 to 148 s each on 8 vCPUs (AMD EPYC).", "RPBE points that settle a minimum, and its search for lower states, in the DFT code (81 atoms): 29 s on one H100.", "RPBE points that settle a saddle, and its search for lower states, in the DFT code (81 atoms): 40 s on one H100.", "RPBE single point of a clean slab, with the search for lower states, in the DFT code (80 atoms): 30 s on one H100.", "RPBE states of a free atom in the DFT code (1 atoms): 16 s on 8 vCPUs (AMD EPYC).", "RPBE single points for the adatom's vibrations in the DFT code, 2 runs (81 atoms): 34 to 36 s each on one H100.", "r²SCAN+rVV10 single point of a clean slab, with the search for lower states, in the DFT code (80 atoms): 563 s on 16 vCPUs (Intel Xeon).", "r²SCAN+rVV10 states of a free atom in the DFT code (1 atoms): 41 s on 8 vCPUs (AMD EPYC).", "r²SCAN+rVV10 points that settle a minimum, and its search for lower states, in the DFT code (81 atoms): 43 s on one H100.", "r²SCAN+rVV10 points that settle a saddle, and its search for lower states, in the DFT code (81 atoms): 77 s on one H100."]}